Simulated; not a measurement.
{"formula": "AuNp(PO4)2", "space_group": "P-1", "property": "Mössbauer parameters", "of": {"nucleus": "197Au"}, "method": {"name": "r²SCAN", "program": "dft", "known_error": "Those of linear gold(I) were 11 to 38% too small, and those of square-planar gold(III) up to 1.9 mm/s off, most of all where the measured one is near zero. These runs use the DFT code's usual PAW data, as the ground state did."}, "notes": ["The hyperfine field rests on the calculated magnetic order, leaves out its orbital and dipolar parts, which can be as large, and isn't given as a value. It has hardly been tested at this nucleus, and may be several times off.", "Spin–orbit coupling is left out, which can move the gradients at and beside Au and Np. In our tests it moved some heavy elements' by next to nothing, and Bi's in Bi₂Se₃ by over half.", "The gradients are those of the magnetic state, whose order, uneven filling of the orbitals or slight distortion can give a site a gradient or an asymmetry that the structure's symmetry forbids.", "The remaining notes are on the crystal's structure and ground state.", "The ground state's moments on neptunium are the spins alone, without the orbital moments that spin–orbit coupling brings. The real moments on neptunium, and their order, may be quite different, or they may vanish.", "The ground state's two gaps alone don't show whether spin–orbit coupling has inverted the bands.", "With spin–orbit coupling a gap in r²SCAN+U is usually too narrow, unless the bands are inverted, so it needn't be nearer the real one than the gap without.", "r²SCAN+U can choose the wrong magnetic order, or give one to a crystal that really has none."], "caution": "The crystal's structure or ground state is in some doubt; see the notes after the results.", "values": {"sites": {"Au": {"isomer_shift_mm_per_s": null, "quadrupole_splitting_mm_per_s": -3.6, "Vzz_1e21_V_per_m2": -33.8, "asymmetry": 0.2, "Vzz_axis": "towards a neighbouring O", "contact_hyperfine_field_T": null}}}, "structure": {"cell": {"a": 5.298, "b": 5.5, "c": 8.443, "alpha": 76.37, "beta": 76.74, "gamma": 62.24}, "sites": [["Au", "1a", 0, 0, 0], ["Np", "1b", 0, 0, 0.5], ["P", "2i", 0.2979, 0.299, 0.7081], ["O", "2i", 0.1757, 0.2589, 0.8864], ["O", "2i", 0.1815, 0.2052, 0.5927], ["O", "2i", 0.2302, 0.6079, 0.6491], ["O", "2i", 0.3686, 0.8706, 0.3158]], "relaxed_in": "r²SCAN+U (U = 1 eV on Np)", "starting_structure": "a calculated one from the Alexandria database"}, "ground_state": {"method": "r²SCAN+U", "program": "dft", "energy_above_hull_meV_per_atom": 102, "magnetic_order": "ferromagnetic", "kind_of_order_is_decided_in_this_method": false}, "notes_on_the_results": {"notes": ["The parameters are for atoms at rest. Velocities are for the γ ray of 77.3 keV. They are calculated without the U, on the structure and in the magnetic order that r²SCAN+U gave. The splitting has the sign of eQVzz, for the ground level's tabulated quadrupole moment Q of +547 mb (Stone, IAEA, INDC(NDS)-0833, 2021).", "At Au the isomer shift comes out as +0.06 mm/s.", "At Au the calculation gives a contact hyperfine field of −11.0 T, counted as positive along the crystal's net spin moment.", "By Löwdin's projections in the DFT code, Au's d orbitals hold 9.55 electrons, and dxy + dx²−y² − (dxz + dyz)/2 − dz² is +0.41, with z along the axis of Vzz. These counts move charge from anions to cations, so they compare only between sites with like neighbours, and to about 0.03 electron. A positive imbalance makes Vzz more positive, but uneven p orbitals, which aren't counted, often outweigh it.", "The isomer shift is against a source in Pt, from the density at the nucleus by a straight line that is fitted to the measured shifts of 12 sites. It misses those by nearly a fifth of their range, so the shift isn't given as a value.", "The remaining notes are on the crystal's structure and ground state.", "The crystal's relaxation began in space group C2/m with 12 atoms in the primitive cell, and didn't keep that symmetry.", "The magnetic order is undecided, since the lowest states are too close to rank with confidence.", "The electrons with a U may settle in several states, and this is the lowest that a search found in this cell. An order of f orbitals can distort a crystal far more here than it really does."]}, "run_times": {"this_property": ["r²SCAN single point with electric field gradients (12 atoms, 210 k-points, spin-polarised): 2.4 min on 4 vCPUs (Intel Xeon).", "r²SCAN single point (12 atoms, 60 k-points, spin-polarised): 69 s on 4 vCPUs (Intel Xeon).", "r²SCAN single point, 2 runs (12 atoms, 210 k-points, spin-polarised): 28 to 55 s each on 16 vCPUs.", "Together these used 36 vCPU-minutes."]}}